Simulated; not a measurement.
{"formula": "Sc2Si", "space_group": "P-62m", "property": "electric field gradients and quadrupole couplings", "method": {"name": "r²SCAN", "program": "dft", "known_error": "In our tests on 74 crystals, none a known magnet or with a U, 83 quadrupole couplings lay typically 10% from the measured ones, but small ones can be far off, and in four salts with nearly degenerate d orbitals Fe's Mössbauer splittings were mostly 1.6 to 3 times too large."}, "notes": ["The gradients are for atoms at rest. Vzz is the tensor's principal value of largest size. A coupling is the size of eQVzz/h, for the isotope's tabulated quadrupole moment Q (Stone, IAEA, INDC(NDS)-0833, 2021). A site's number counts its element's sites in the structure's order.", "The gradients are those of the magnetic state, whose order, uneven filling of the orbitals or slight distortion can give a site a gradient or an asymmetry that the structure's symmetry forbids. Where it makes a site's atoms differ, the largest is given. An NQR line leaves out the hyperfine field of that order, which would split it.", "The remaining notes are on the crystal's structure and ground state.", "r²SCAN can give a metal moments that are too large, or that the real one lacks, and can choose the wrong order."], "caution": "Some of these results are doubtful; see the notes after them.", "structure": {"cell": {"a": 7.306, "c": 3.959}, "sites": [["Sc", "3f", 0.4098, 0, 0], ["Sc", "3g", 0.7452, 0, 0.5], ["Si", "1a", 0, 0, 0], ["Si", "2d", "1/3", "2/3", 0.5]], "relaxed_in": "r²SCAN", "starting_structure": "a calculated one from the Open Quantum Materials Database"}, "values": {"sites": {"Sc1": {"Vzz_1e21_V_per_m2": -0.49, "asymmetry": 0.19, "Vzz_axis": "along c", "isotope": "45Sc", "quadrupole_coupling_size_MHz": 2.63, "highest_NQR_line_MHz": 0.562}, "Sc2": {"Vzz_1e21_V_per_m2": -1.96, "asymmetry": 0.68, "Vzz_axis": "at right angles to c", "isotope": "45Sc", "quadrupole_coupling_size_MHz": 10.4, "highest_NQR_line_MHz": 2.12}, "Si1": {"Vzz_1e21_V_per_m2": -2.66, "asymmetry": 0.0}, "Si2": {"Vzz_1e21_V_per_m2": 1.77, "asymmetry": 0.0}}}, "ground_state": {"method": "r²SCAN", "program": "dft", "energy_above_hull_meV_per_atom": 34, "magnetic_order": "ferromagnetic"}, "notes_on_the_results": {"notes": ["At Si1 and Si2, a coarser mesh of k-points may change the gradient by up to a quarter, or by 0.04 × 10²¹ V/m² where it is small."]}, "run_times": {"this_property": ["r²SCAN single point with electric field gradients, 2 runs (9 atoms, spin-polarised): 3.4 min (1,296 k-points) and 5.3 min (2,541 k-points) on 16 vCPUs (AMD EPYC)."]}}